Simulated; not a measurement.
{"formula": "TiP2S6", "space_group": "Fdd2", "property": "band gap under pressure", "method": {"name": "r²SCAN, from cells of slightly less and more volume with the shape and atoms relaxed, at 0 K", "program": "dft", "known_error": "In our tests of r²SCAN on nine mostly stiff crystals without moments, the gap's dE/d ln V was on average 1.0 eV from the measured one and its dE/dP 7 meV per GPa, though a soft crystal's error per GPa can be many times that."}, "notes": ["The remaining notes are on the crystal's structure and ground state.", "The gap in r²SCAN is typically 20 to 30% too narrow, by our tests."], "caution": "Some of these results are doubtful; see the notes after them.", "structure": {"cell": {"a": 7.944, "b": 11.28, "c": 21.172}, "sites": [["Ti", "8a", 0, 0, 0], ["P", "16b", 0.1086, 0.0626, 0.1634], ["S", "16b", 0.0188, 0.2292, 0.1738], ["S", "16b", 0.0308, 0.2723, 0.3293], ["S", "16b", 0.016, 0.2157, 0.9864]], "relaxed_in": "r²SCAN", "starting_structure": "a measured one from the Crystallography Open Database"}, "values": {"gap_slope_with_pressure_meV_per_GPa": -63.3, "gap_slope_with_log_volume_eV": 0.7, "least_direct_gap_slope_with_log_volume_eV": 0.73, "hydrostatic_bulk_modulus_GPa": 11.0}, "ground_state": {"method": "r²SCAN", "program": "dft", "energy_above_hull_meV_per_atom": 0, "band_gap_eV": 1.64, "magnetic_order": "none"}, "notes_on_the_results": {"notes": ["With 2% less and more volume (steps of 0.02 in ln V), and the shape and atoms relaxed, the pressure changes by +0.23 and −0.21 GPa, which is a bulk modulus of 11.0 GPa. Each 1% of volume changes a by 0.79%, b by 0.09% and c by 0.12%.", "The r²SCAN gap changes by −15 meV when squeezed and by +13 meV when stretched, so dE/d ln V is 0.70 eV and dE/dP is −63.3 meV per GPa.", "The least direct gap changes by −16 meV when squeezed and by +14 meV when stretched, so its dE/d ln V is 0.73 eV and its dE/dP is −66.3 meV per GPa.", "A slope of under 1 eV in the volume is within the method's error, so even its sign is unsure.", "The remaining notes are on the crystal's structure and ground state.", "Its volume ends 9% larger and its cell's a ends 7% longer than in the measured structure from which it began, which is beyond the usual error."]}, "run_times": {"this_property": ["r²SCAN relaxation in a fixed cell, 6 runs (18 atoms, 96 k-points): from 22 s (3 steps) to 38 s (6 steps) on 16 vCPUs (AMD EPYC), summing to 2.9 min.", "r²SCAN single point with band energies, 3 runs (18 atoms, 24 k-points, bands at 27 k-points): 9 to 11 s each on 16 vCPUs (AMD EPYC), summing to 31 s.", "Together these used 55 vCPU-minutes."]}}